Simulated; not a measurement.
{"formula": "TeO2", "space_group": "C2", "property": "point defect", "of": {"defect": "O vacancy", "site": ["O", "2a", 0, 0.7901, 0]}, "method": {"name": "r²SCAN supercell at one k-point, searched from several starting structures in PBEsol, corrected for its size, and set against HSE06's band edges", "program": "VASP 6.6.1, with our DFT code for the band edges and the permittivity, and pydefect 0.10.1 for the correction", "known_error": "Seven anion vacancies' levels were 0.6 eV from measured ones on average; formation energies were 0.5 eV off for Schottky and Frenkel pairs, nearly all in halides, and a like calculation of neutral oxygen vacancies was 0.8 eV off."}, "notes": ["The band edges are HSE06's, by our DFT code, 4.3 eV apart. Aligned by the mean electrostatic potential, HSE06's valence-band top lies 0.55 eV below r²SCAN's, and its conduction-band bottom 0.29 eV above r²SCAN's, whose gap is 3.48 eV with the supercell's settings. These values leave out spin–orbit coupling, which narrows the ground state's gap by 0.10 eV. Unless it is said below, a deep level stays put while those edges move, so its depth changes by that edge's shift.", "The remaining notes are on the crystal's structure and ground state.", "The gap in r²SCAN is typically 20 to 30% too narrow, by our tests."], "caution": "Some of these results are doubtful; see the notes after them.", "structure": {"cell": {"a": 7.683, "b": 4.657, "c": 5.363, "beta": 95.55}, "sites": [["Te", "4c", 0.1365, 0, 0.2728], ["O", "2a", 0, 0.7901, 0], ["O", "2b", 0, 0.7952, 0.5], ["O", "4c", 0.1959, 0.214, 0.6871]], "relaxed_in": "r²SCAN", "starting_structure": "a calculated one from the Alexandria database"}, "values": {"stable_charges": null, "transition_levels": null, "formation_energy_with_fermi_level_at_valence_band_top_eV": null, "formation_energy_with_fermi_level_in_mid_gap_eV": null}, "ground_state": {"method": "r²SCAN", "program": "our DFT code", "energy_above_hull_meV_per_atom": 35, "magnetic_order": "none"}, "notes_on_the_results": {"notes": ["Charges from +2 to 0 were calculated, in a supercell of 54 atoms whose images lie 9.8 Å apart. There, at one mean-value k-point, away from Γ, VASP relaxed eight defect structures with PBEsol, and then, with r²SCAN, the best at each charge that the defect held. A relaxation stops, often at its first step in the second functional, once it is predicted to gain under 4 meV more in the first or 8 meV in the second, and that gain is counted. One that runs out of steps may have up to 50 meV left. The size correction (after Kumagai and Oba) uses a static permittivity of 7 to 36 by axis. Of two sites it is on the one that is lowest at a charge of +2, by 0.19 eV in PBEsol. Its other charges were started only there, and on another site its levels may differ.", "The defect's levels aren't settled, since at a charge of 0 the whole cell rearranged. Started from the same rearrangement, the perfect supercell gains nothing that matters in PBEsol, so the rearrangement is the defect's own, and reaches too far for this cell.", "The study goes on without counting those runs of the defect, so none of the numbers below is settled. That leaves no calculated state at a charge of 0, though one there may be stable. It may lie far lower, so any formation energy below may be far too high, and any charge beyond those that were calculated is a guess. As the Fermi level rises through the gap, the defect's charge goes from +2 to +1, then 0. (+2/+1) lies 2.79 eV above the valence-band top and 1.53 eV below the conduction-band bottom. (+1/0) isn't settled: at a charge of 0, a state that holds its electron may be missing. It isn't known whether the defect can turn negative.", "At a charge of +2, its 2 nearest Te (at first 1.97 Å away) move by 0.5 to 0.8 Å outwards. At a charge of +1, with one unpaired electron and 56% of the atoms' spin on one Te, its 2 nearest Te (at first 1.97 Å away) move by up to 0.6 Å outwards.", "Formation energy, not settled: 0.87 eV with the Fermi level in mid-gap (−3.45 eV at the valence-band top and 3.60 eV or less at the conduction-band bottom), under the conditions of growth that favour the defect most, with a chemical potential, counted from the element at 0 K, of −1.53 eV for O, in equilibrium with elemental Te. Under the conditions that favour it least, it costs 0.39 eV more. Where the energy is below zero, the defect would form until it had moved the Fermi level.", "At a charge of +1 the defect can capture a hole from the valence-band top, which frees 2.79 eV. Its luminescence isn't settled, since its levels aren't, so these numbers are only for information. The atoms then move, by 9.8 amu^½ Å in mass-weighted distance, and give 1.75 eV to phonons, so the emission peaks at 1.05 eV. Of that relaxation, 0.28 eV is the correction for the cell's size, mostly for the ions' polarisation beyond it. The motion and its forces are only those within the cell. By the forces that set off that motion, the phonons' mean energy is 36 meV, and so the Huang–Rhys factor is 48. That makes the band 0.59 eV wide at half its height in the cold, and 0.76 eV at 300 K. The two states' parabolas cross 0.16 eV up, which is the classical barrier to capture without light. Any error in HSE06's gap passes into these energies.", "At a charge of 0 at least one starting structure didn't settle, or rearranged the whole cell, and is left out. It didn't settle on every site, so a lower one may have been missed.", "These further numbers aren't settled. A state at a charge of 0 isn't counted, since the whole cell rearranged. If it is counted, then by r²SCAN's own states, at +2, +1 and 0, the metastable (+1/0) lies 1.80 eV above the valence-band top, and (+2/0) lies 2.02 eV below the conduction-band bottom.", "The remaining notes are on the crystal's structure and ground state.", "The crystal lies 35 meV per atom above another structure of this formula, a measured one (COD 1520934) in space group P2_12_12_1.", "Another structure of this formula, a measured one (COD 1530871) in space group P4_32_12, lies 34 meV per atom below the crystal."]}, "run_times": {"this_property": ["Our DFT code, r²SCAN single point (6 atoms, 90 k-points): 12 s on 4 vCPUs (Intel Xeon).", "Our DFT code, HSE06 single point with band energies (6 atoms, 75 k-points, bands at 2 k-points): 14 s on 16 vCPUs (AMD EPYC).", "Our DFT code, r²SCAN single point with band energies (6 atoms, 192 k-points, bands at 4 k-points): 15 s on 4 vCPUs (Intel Xeon).", "Our DFT code, r²SCAN DFPT Γ-point phonons, permittivity and Born charges with their ground state (6 atoms, 90 k-points, further k-points of its own for the field's response): 18 s on 16 vCPUs (AMD EPYC).", "pydefect, finite-size charge corrections, 9 runs: 2 to 3 s each on 4 vCPUs, summing to 21 s.", "Its runs, timed or not, include those on the perfect crystal, and any on an element, but not those behind its hull of competing phases."]}}